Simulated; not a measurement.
{"material": "Al0.67Sc0.33N with Y on 8.33% of the cation sites, as a (0001) film at -1% biaxial strain", "series": ["Wurtzites with 4 Y on cation sites, in a cell of 48 formula units, as a film at -1% strain: the host changes", "Al0.67Sc0.33N with 4 X on cation sites, in a cell of 48 formula units, as a film at -1% strain: the element X changes", "Al0.67Sc0.33N with 4 Y on cation sites, in a cell of 48 formula units, as a film: the strain changes", "Al0.67Sc0.33N with n Y on cation sites, in a cell of 48 formula units, as a film at -1% strain: the number n changes"], "method": "Plane-wave PAW DFT in our DFT code, with static nuclei, in a neutral periodic cell of 48 formula units, Al28Sc16Y4N48. Structures were searched with the learned potential PET-MAD, which also proposed the steps, and relaxed on r²SCAN+rVV10's forces at the k-point (¼, ¼, ¼). Values in r²SCAN, PBEsol and LDA are each relaxed again in that functional, on its own lattice, and HSE06's are single points on the r²SCAN+rVV10 structures. Energies, gaps and charges are taken on four k-points that include Γ, after a search for lower electronic states, which also tries spin in the main method, and in the others if the gap is narrow. A gap is between the last filled and the first empty level there, a defect's included. The smooth cutoff is centred at 570 eV, or 510 eV in HSE06. The film is a bulk cell with no surfaces, whose plane is held at this strain from the same composition's stress-free wurtzite phase (positive is tensile). Its height is free. The cations are in one fixed quasi-random arrangement. Coordinations are Hoppe's effective ones, with their weighted bond lengths. The layered structure is the wurtzite's own cell, relaxed with each column's mean buckling held at zero, so it needn't be a minimum. Two cells' levels are lined up by the mean electrostatic potential at their N atoms. There is no vibrational, surface or interface energy.", "known_errors": ["The checks against measurements give mean differences, for r²SCAN+rVV10 unless another method is named. Our marks were set beforehand. A value's is in brackets, and changes between compositions or stresses have to be within 50% of their size, with 80% going the right way.", "The lattice constant a, against AlScN and GaScN films: 0.8% off on 13 values (mark 1%); the changes are 31% off; 9 of 9 go the right way. This met our marks.", "The ratio c/a, against AlScN, AlBN, GaScN and ZnMgO films: 0.9% off on 20 values (mark 1.5%); the changes are 33% off; 12 of 12 go the right way. This met our marks.", "The HSE06 gap, against AlScN, AlBN, AlYN and ZnMgO films: 12% off on 13 values (mark 10%); the changes are 39% off; 7 of 8 go the right way. This missed our marks.", "The dopant's share past which rock salt is lower than wurtzite, against where it first appears in films: 33% off on 4 values (mark 25%). This missed our marks. It's 49% against 35 to 40% in AlScN, 37% against 58% in ZnMgO, and 19% against 30% in AlCrN.", "Other dopants weren't checked, nor the effects of vacancies or strain.", "VASP's r²SCAN+rVV10 differs by 1% on 7 energies (of 339 meV per formula unit on average).", "In undoped crystals, on 33 energies (of 350 meV per formula unit on average), the differences from the RPA are 3% for r²SCAN+rVV10, 5% for r²SCAN, 9% for PBEsol, 6% for LDA and 4% for HSE06.", "A doped cell's stress-free phases are searched twice, the second time harder. So a lower form may remain.", "Another quasi-random arrangement of the dopants changed 36 energies between phases by 5% on average, and 27 meV per formula unit at most."], "energy_over_the_wurtzite_phase_meV_per_formula_unit": {"layered hexagonal (held flat)": {"r²SCAN+rVV10": 288.3, "r²SCAN": 298.8, "PBEsol": 241.2, "LDA": 230.9, "HSE06": 284.2, "methods_agree_on_the_sign": "yes"}}, "lowest_of_these": {"r²SCAN+rVV10": "wurtzite", "r²SCAN": "wurtzite", "PBEsol": "wurtzite", "LDA": "wurtzite", "HSE06": "wurtzite"}, "changes": {"from": "Al0.67Sc0.33N with Y on 8.33% of the cation sites, as a (0001) film at 0% biaxial strain", "the layered hexagonal (held flat) phase's energy over the wurtzite phase's, in meV per formula unit": {"r²SCAN+rVV10": 65.3, "r²SCAN": 64.8, "PBEsol": 62.0, "LDA": 57.5, "HSE06": 64.2, "methods_agree_on_the_sign": "yes"}, "the wurtzite phase's gap, in eV": {"r²SCAN+rVV10": 0.02, "r²SCAN": 0.01, "PBEsol": 0.02, "LDA": 0.03, "HSE06": 0.04, "methods_agree_on_the_sign": "too close to tell"}, "the wurtzite phase's last filled and first empty levels, in eV": {"HSE06": [-0.03, 0.01]}}, "phases": {"wurtzite": {"search": "PET-MAD relaxed 17 starts, of which 17 kept this phase, and r²SCAN+rVV10 refined 1.", "r²SCAN+rVV10": {"a_A": 3.293, "c_A": 5.088, "c_over_a": 1.545, "mean_u": 0.3939, "least_and_most_buckling_of_a_column_A": [0.3, 0.68], "volume_per_cation_site_A3": 23.9, "by_element": {"Al": {"coordination": 4.0, "bond_A": 1.909, "bader_charge_e": 2.49}, "Sc": {"coordination": 4.0, "bond_A": 2.079, "bader_charge_e": 1.87}, "Y": {"coordination": 4.1, "bond_A": 2.206, "bader_charge_e": 1.96}, "N": {"coordination": 3.7, "bond_A": 1.963, "bader_charge_e": -2.24}}, "mean_stress_in_the_plane_GPa": -2.6}, "r²SCAN": {"a_A": 3.295, "c_A": 5.106}, "PBEsol": {"a_A": 3.3, "c_A": 5.063}, "LDA": {"a_A": 3.277, "c_A": 5.006}, "gap_eV": {"r²SCAN+rVV10": 3.51, "r²SCAN": 3.53, "PBEsol": 3.08, "LDA": 3.07, "HSE06": 4.37}}, "layered hexagonal (held flat)": {"r²SCAN+rVV10": {"a_A": 3.293, "c_A": 4.621, "c_over_a": 1.403, "mean_u": 0.5, "least_and_most_buckling_of_a_column_A": [0.0, 0.0], "volume_per_cation_site_A3": 21.7, "by_element": {"Al": {"coordination": 3.4, "bond_A": 1.847, "bader_charge_e": 2.51}, "Sc": {"coordination": 4.1, "bond_A": 2.037, "bader_charge_e": 1.85}, "Y": {"coordination": 4.4, "bond_A": 2.162, "bader_charge_e": 1.92}, "N": {"coordination": 3.4, "bond_A": 1.912, "bader_charge_e": -2.24}}, "mean_stress_in_the_plane_GPa": -28.4}, "r²SCAN": {"a_A": 3.295, "c_A": 4.646}, "PBEsol": {"a_A": 3.3, "c_A": 4.583}, "LDA": {"a_A": 3.277, "c_A": 4.465}, "gap_eV": {"r²SCAN+rVV10": 1.49, "r²SCAN": 1.54, "PBEsol": 1.05, "LDA": 0.91, "HSE06": 2.2}, "last_filled_and_first_empty_levels'_shifts_from_the_wurtzite_phase_eV": {"HSE06": [1.31, -0.86]}}}, "r²SCAN+rVV10_structure_of_the_wurtzite_phase": {"cell_A": [[9.88, 0.0, 0.0], [0.0, 11.408, 0.0], [0.0, 0.0, 10.176]], "fractional_positions": {"Al": "0.9982 0.0084 0.0015; 0.1639 0.2386 0.0099; 0.9966 0.1559 0.2517; 0.9940 0.0018 0.5011; 0.1549 0.2458 0.4987; 0.9970 0.1513 0.7512; 0.1602 0.9273 0.2534; 0.9974 0.5010 0.5104; 0.9950 0.6735 0.7535; 0.1614 0.9220 0.7521; 0.3355 0.1687 0.2632; 0.5079 0.4083 0.2660; 0.5108 0.2457 0.4995; 0.3366 0.4941 0.0213; 0.4991 0.7594 0.9997; 0.5087 0.9238 0.2573; 0.5107 0.7565 0.5037; 0.5000 0.9155 0.7445; 0.8362 0.2384 0.0036; 0.6665 0.1616 0.2560; 0.6718 0.9978 0.5036; 0.8337 0.2341 0.5025; 0.6721 0.1543 0.7467; 0.8290 0.9271 0.2559; 0.6709 0.5069 0.5082; 0.8322 0.7548 0.5135; 0.6682 0.6832 0.7457; 0.8368 0.9235 0.7457", "Sc": "0.1645 0.4018 0.2414; 0.9978 0.4926 0.0015; 0.1668 0.7575 0.9807; 0.1651 0.7562 0.5137; 0.3266 0.0007 0.0106; 0.4961 0.2495 0.9980; 0.3346 0.9976 0.4790; 0.3322 0.1555 0.7339; 0.5009 0.4152 0.7290; 0.3399 0.6795 0.2345; 0.3351 0.5021 0.4760; 0.3476 0.6701 0.7539; 0.6649 0.0006 0.9933; 0.8268 0.4031 0.2620; 0.8301 0.7669 0.9866; 0.6625 0.6757 0.2557", "Y": "0.1750 0.4099 0.7570; 0.9969 0.6778 0.2500; 0.8325 0.4025 0.7324; 0.6588 0.5061 0.9907", "N": "0.9952 0.9993 0.1915; 0.1654 0.2228 0.1965; 0.9955 0.1618 0.4379; 0.1484 0.4092 0.4534; 0.0009 0.9946 0.6875; 0.1482 0.2298 0.6821; 0.0014 0.1675 0.9427; 0.1790 0.4048 0.9869; 0.9914 0.4917 0.2015; 0.1746 0.7764 0.1849; 0.9884 0.6642 0.4681; 0.1466 0.9230 0.4372; 0.0047 0.5183 0.6982; 0.1603 0.7571 0.7236; 0.9936 0.6649 0.9433; 0.1525 0.9340 0.9364; 0.3374 0.0045 0.2270; 0.5018 0.2472 0.2098; 0.3336 0.1834 0.4515; 0.5207 0.4094 0.4556; 0.3309 0.9801 0.6869; 0.5178 0.2361 0.6857; 0.3207 0.1679 0.9403; 0.4738 0.4159 0.9325; 0.3490 0.4913 0.2147; 0.5049 0.7743 0.1832; 0.3468 0.6850 0.4444; 0.5212 0.9127 0.4415; 0.3390 0.5091 0.6747; 0.5140 0.7615 0.6866; 0.3469 0.6558 0.9689; 0.4884 0.9117 0.9309; 0.6655 0.0052 0.2011; 0.8322 0.2288 0.1926; 0.6693 0.1604 0.4432; 0.8322 0.4099 0.4774; 0.6656 0.9943 0.6943; 0.8358 0.2123 0.6838; 0.6748 0.1711 0.9333; 0.8358 0.3945 0.9526; 0.6569 0.4965 0.2106; 0.8192 0.7749 0.1898; 0.6728 0.6701 0.4602; 0.8338 0.9178 0.4475; 0.6624 0.5237 0.6982; 0.8353 0.7599 0.7026; 0.6535 0.6911 0.9311; 0.8457 0.9374 0.9294"}}, "run_times": ["one phase's search with PET-MAD, and its r²SCAN+rVV10 relaxations in our DFT code, 2 runs (96 atoms): 153 to 218 s each on 8 vCPUs (AMD EPYC).", "one phase's r²SCAN+rVV10 relaxations in our DFT code as a clamped film, with starts and steps from PET-MAD (96 atoms): 180 s on 8 vCPUs (Intel Xeon).", "one route's r²SCAN+rVV10 relaxations and elastic bands in our DFT code, with starts and steps from PET-MAD (96 atoms): 508 s on 8 vCPUs (AMD EPYC).", "r²SCAN+rVV10 single points in our DFT code, with a search for lower electronic states and Bader charges (96 atoms): 1,269 s on 8 vCPUs (Intel Xeon).", "the phases, bands and saddle relaxed again in r²SCAN, in our DFT code, with steps from PET-MAD (96 atoms): 455 s on 8 vCPUs (Intel Xeon).", "r²SCAN single points in our DFT code, with a search for lower electronic states (96 atoms): 533 s on 8 vCPUs (Intel Xeon).", "the phases, bands and saddle relaxed again in PBEsol, in our DFT code, with steps from PET-MAD (96 atoms): 1,117 s on 8 vCPUs (Intel Xeon).", "PBEsol single points in our DFT code, with a search for lower electronic states (96 atoms): 95 s on 8 vCPUs (Intel Xeon).", "the phases, bands and saddle relaxed again in LDA, in our DFT code, with steps from PET-MAD (96 atoms): 358 s on 8 vCPUs (AMD EPYC).", "LDA single points in our DFT code, with a search for lower electronic states (96 atoms): 118 s on 8 vCPUs (Intel Xeon).", "HSE06 single points in our DFT code, with a search for lower electronic states (96 atoms): 27 s on one H100."]}